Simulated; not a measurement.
{"formula": "Fe3NiAl4", "space_group": "P2/m", "property": "orbital make-up of the electronic states", "method": {"name": "r²SCAN, with Löwdin's projections of the states", "program": "our DFT code", "known_error": "In our tests on 61 crystals, our DFT code and VASP agreed within 0.05 eV on a centre and 1 point on a share nine times in ten, but another choice of orbitals often changes a share by 10 to 60% of itself, and typically moves a centre by 0.1 eV, or by 0.3 for an early metal's d and 0.7 for a metal's p."}, "notes": ["Our DFT code projects the states on free atoms' orbitals, made orthogonal by Löwdin's method, and our own script averages over energy, so counts and shares are approximate.", "A shell's centre is the mean energy of the middle 80% of its filled states, over all its element's atoms, and its marks are the means around their 10% and 90% points. Its count includes its share of the bonds, so a formally empty shell has one too.", "Energies are from the Fermi level, and states are counted down to −12 eV, or −17 for Al 3p. A shell may have gaps between its marks, so its centre is a mean and needn't be a level. Weight in a distant band can pull a mark far out, and the centre too.", "Densities of states are of both spins, and are converged to about 5%, except beside narrow peaks and in dips. Those at the Fermi level are averaged over about 0.1 eV, so beside a steep edge they take in its tail.", "The rest of the states lies in shells that aren't named, such as most elements' outer s, or in no orbital, as between the atoms. Most metals' empty p shells aren't projected on, so their neighbours' counts and shares take in part of that weight.", "The remaining notes are on the crystal's structure and ground state.", "r²SCAN puts the magnetic metals Cr, Fe and Co too low in energy beside many of their compounds, so one that has been made can seem unstable, most of all where that element is among its competing phases.", "r²SCAN can give a metal moments that are too large, or that the real one lacks, and can choose the wrong order."], "caution": "The crystal's structure or ground state is in some doubt; see the notes after the results.", "values": {"filled_shells": {"Ni 3d": {"electrons_per_atom": 9.0, "centre_eV": -2.39, "lower_mark_eV": -4.0, "upper_mark_eV": -1.1}, "Fe 3d": {"electrons_per_atom": 7.0, "centre_eV": -2.4, "lower_mark_eV": -4.4, "upper_mark_eV": -0.8}, "Al 3p": {"electrons_per_atom": 2.4, "centre_eV": -4.27, "lower_mark_eV": -8.1, "upper_mark_eV": -1.3}}, "states_at_the_fermi_level_per_eV_per_atom": 0.39, "mean_states_per_eV_per_atom_in_ranges_from_the_fermi_level": {"−1.5 to 0 eV": 0.77, "−0.3 to 0 eV": 0.38, "0 to 0.3 eV": 0.43, "0 to 1.5 eV": 0.54}, "shares_at_the_fermi_level_percent": {"Fe 3d": 63, "Al 3p": 18, "Ni 3d": 9, "the rest": 10}, "states_at_the_fermi_level_per_eV_per_atom_of_its_element": {"Ni 3d": 0.28, "Fe 3d": 0.65, "Al 3p": 0.14}}, "structure": {"cell": {"a": 4.071, "b": 2.973, "c": 8.141, "beta": 93.99}, "sites": [["Fe", "1a", 0, 0, 0], ["Fe", "2m", 0.4638, 0, 0.2447], ["Ni", "1c", 0, 0, 0.5], ["Al", "1e", 0.5, 0.5, 0], ["Al", "1h", 0.5, 0.5, 0.5], ["Al", "2n", 0.0289, 0.5, 0.7433]], "relaxed_in": "r²SCAN", "starting_structure": "a guess, made by putting other elements into a known structure and scaling its cell"}, "ground_state": {"method": "r²SCAN", "program": "our DFT code", "energy_above_hull_meV_per_atom": 37, "magnetic_order": "antiferromagnetic"}, "repeats": [{"of": "the analysis of the shells", "report": ["Our own script projected VASP's r²SCAN states of our DFT code's structure on free atoms' orbitals, made orthogonal by Löwdin's method, so counts and shares are approximate.", "Filled states per atom, of the shells that this analysis covers, with their centre, and in brackets their mean energies around the 10% and the 90% mark: Ni 3d, 9.0 electrons at −2.39 eV (−3.99 to −1.08); Fe 3d, 7.0 electrons at −2.41 eV (−4.43 to −0.76); Al 3p, 2.4 electrons at −4.32 eV (−8.22 to −1.31).", "Energies are from the Fermi level, and states are counted down to −12 eV, or −17 for Al 3p. A shell may have gaps between its marks, and a little weight in a distant band can pull either one far out."]}, {"of": "the analysis of the Fermi level", "report": ["Our own script projected VASP's r²SCAN states of our DFT code's structure on free atoms' orbitals, made orthogonal by Löwdin's method, so counts and shares are approximate.", "States at the Fermi level, per eV and per atom of each element: Ni 3d 0.284, Fe 3d 0.659 and Al 3p 0.142. So the states there are 9% Ni 3d, 63% Fe 3d, 18% Al 3p and 10% in other orbitals.", "All the states, of both spins, per eV and atom: 0.394 at the Fermi level. Below it they average 0.376 over 0.3 eV and 0.774 over 1.5 eV, and above it 0.429 and 0.545.", "Within 1.5 eV of the Fermi level, and averaged over about 0.1 eV, that density is highest (1.28) at −1.15 eV. It is lowest (0.38) at −0.10 eV."]}], "notes_on_the_results": {"notes": ["Within 1.5 eV of the Fermi level the density of states, per eV and atom and averaged over about 0.1 eV, is highest (1.28) at −1.15 eV. Within 1.5 eV of the Fermi level it is lowest (0.38) at −0.10 eV.", "The remaining notes are on the crystal's structure and ground state.", "The crystal's relaxation began in space group Pmmm with 8 atoms in the primitive cell, and didn't keep that symmetry.", "Another structure of this formula, one from Alexandria in space group P4/mmm, lies 10 meV per atom below the crystal."]}, "run_times": {"this_property": ["Our DFT code, r²SCAN single point with density of states (16 atoms, 320 k-points, 1,568-point k-mesh for the density of states, spin-polarised): 81 s on 16 vCPUs (AMD EPYC)."]}}